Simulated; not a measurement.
{"formula": "Hf4MnZn3", "space_group": "P4/mmm", "property": "orbital make-up of the electronic states", "method": {"name": "r²SCAN, with Löwdin's projections of the states", "program": "our DFT code", "known_error": "In our tests on 61 crystals, our DFT code and VASP agreed within 0.05 eV on a centre and 1 point on a share nine times in ten, but another choice of orbitals often changes a share by 10 to 60% of itself, and typically moves a centre by 0.1 eV, or by 0.3 for an early metal's d and 0.7 for a metal's p."}, "notes": ["Our DFT code projects the states on free atoms' orbitals, made orthogonal by Löwdin's method, and our own script averages over energy, so counts and shares are approximate.", "A shell's centre is the mean energy of the middle 80% of its filled states, over all its element's atoms, and its marks are the means around their 10% and 90% points. Its count includes its share of the bonds, so a formally empty shell has one too.", "In our tests against measurement (in arXiv:1505.05245 and arXiv:2007.11150), r²SCAN put the d states of Zn and Cd 1.6 to 3.2 eV too high.", "Energies are from the Fermi level, and states are counted down to −12 eV, or −17 for Hf 5d and Zn 3d. A shell may have gaps between its marks, so its centre is a mean and needn't be a level. Weight in a distant band can pull a mark far out, and the centre too.", "Densities of states are of both spins, and are converged to about 5%, except beside narrow peaks and in dips. Those at the Fermi level are averaged over about 0.1 eV, so beside a steep edge they take in its tail.", "The rest of the states lies in shells that aren't named, such as most elements' outer s, or in no orbital, as between the atoms. Most metals' empty p shells aren't projected on, so their neighbours' counts and shares take in part of that weight.", "These states are calculated without spin–orbit coupling, which would split Hf 5d."], "values": {"filled_shells": {"Hf 5d": {"electrons_per_atom": 3.4, "centre_eV": -2.01, "lower_mark_eV": -5.1, "upper_mark_eV": -0.4}, "Mn 3d": {"electrons_per_atom": 6.0, "centre_eV": -1.38, "lower_mark_eV": -2.6, "upper_mark_eV": -0.6}, "Zn 3d": {"electrons_per_atom": 9.9, "centre_eV": -7.36, "lower_mark_eV": -7.6, "upper_mark_eV": -7.1}}, "states_at_the_fermi_level_per_eV_per_atom": 0.36, "mean_states_per_eV_per_atom_in_ranges_from_the_fermi_level": {"−1.5 to 0 eV": 0.97, "−0.3 to 0 eV": 0.41, "0 to 0.3 eV": 0.4, "0 to 1.5 eV": 0.58}, "shares_at_the_fermi_level_percent": {"Hf 5d": 73, "Mn 3d": 10, "Zn 3d": 1, "the rest": 16}, "states_at_the_fermi_level_per_eV_per_atom_of_its_element": {"Hf 5d": 0.52, "Mn 3d": 0.29, "Zn 3d": 0.011}}, "structure": {"cell": {"a": 3.236, "c": 13.121}, "sites": [["Hf", "2g", 0, 0, 0.114], ["Hf", "2g", 0, 0, 0.3717], ["Mn", "1c", 0.5, 0.5, 0], ["Zn", "1d", 0.5, 0.5, 0.5], ["Zn", "2h", 0.5, 0.5, 0.2442]], "relaxed_in": "r²SCAN", "starting_structure": "a calculated one from the Alexandria database"}, "ground_state": {"method": "r²SCAN", "program": "our DFT code", "energy_above_hull_meV_per_atom": 21, "magnetic_order": "none"}, "notes_on_the_results": {"notes": ["Within 1.5 eV of the Fermi level the density of states, per eV and atom and averaged over about 0.1 eV, is highest (1.28) at −1.20 eV. It stays above half of that from −1.68 to −0.28 eV, which reaches beyond those 1.5 eV. Within 1.5 eV of the Fermi level it is lowest (0.18) at +0.50 eV."]}, "run_times": {"this_property": ["Our DFT code, r²SCAN single point with density of states (8 atoms, 363 k-points, 2,000-point k-mesh for the density of states): 54 s on 4 vCPUs (AMD EPYC)."]}}